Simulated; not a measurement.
{"series": "Capture at the (+3/+2) level of defects on a site of Al in wurtzite AlN", "what_changes": "the atom that is put in", "about": "These values are gathered from the members' own records, and the series may have further members that aren't given here. A pair of members is compared in the methods that have both. The methods disagree on it if two put it in opposite orders, each by more than any stated margin, and it's otherwise too close to tell if one is within that margin. Signs are counted likewise. A percentage is null where the mean size is within the margin. Agreement between methods doesn't show that they're right.", "quantities": [{"quantity": "the level above the valence band, in eV", "methods_and_checks": ["DFT, in supercells of 120 to 224 sites, with the screened hybrid HSE06, r²SCAN with 1/ε∞ of exact exchange (DD-r²SCAN), the middle-range hybrid HISS and plain r²SCAN. Each has its own band edges and its own curves, along the line between the two charges' minima. A small v is a vacancy. HSE06's levels passed their lab check, missing 55 measured ones, mostly in Si, Ge and GaN, by 0.13 eV on average (10% of the gap), while HISS's and r²SCAN's failed it. HSE06's differences within a host missed by 0.14 eV, nearly their own mean size, its only three in oxides were about 0.4 eV too shallow, and no gate oxide or silicon nitride was checked."], "members": [{"member": "Mo_Al", "HSE06": 1.0, "DD-r²SCAN": 1.35, "HISS": 1.2, "r²SCAN": 0.59}, {"member": "W_Al", "HSE06": 1.64, "DD-r²SCAN": 2.03, "HISS": 1.94, "r²SCAN": 1.18}, {"member": "Re_Al", "HSE06": 0.59, "DD-r²SCAN": 0.89, "HISS": 0.82, "r²SCAN": 0.15}, {"member": "Os_Al", "HSE06": 0.51, "DD-r²SCAN": 0.97, "HISS": 0.76, "r²SCAN": 0.15}], "agreement": {"margin": 0.03, "all methods": {"on_each_member's_sign": {"agree": 4, "disagree": 0}, "on_each_pair's_order": {"agree": 5, "disagree": 1}}, "DD-r²SCAN against HSE06": {"on_each_member's_sign": {"agree": 4, "disagree": 0}, "on_each_pair's_order": {"agree": 5, "disagree": 1}, "mean_difference": 0.375, "mean_absolute_difference_as_percent_of_the_mean_size": 40.1, "mean_absolute_difference_in_changes_between_members_as_percent_of_their_mean_size": 13.7}, "HISS against HSE06": {"on_each_member's_sign": {"agree": 4, "disagree": 0}, "on_each_pair's_order": {"agree": 6, "disagree": 0}, "mean_difference": 0.245, "mean_absolute_difference_as_percent_of_the_mean_size": 26.2, "mean_absolute_difference_in_changes_between_members_as_percent_of_their_mean_size": 8.4}, "r²SCAN against HSE06": {"on_each_member's_sign": {"agree": 4, "disagree": 0}, "on_each_pair's_order": {"agree": 5, "disagree": 0, "too_close_to_tell": 1}, "mean_difference": -0.417, "mean_absolute_difference_as_percent_of_the_mean_size": 44.7, "mean_absolute_difference_in_changes_between_members_as_percent_of_their_mean_size": 8.7}}}, {"quantity": "the mean of the two charges' relaxation energies, in eV", "methods_and_checks": ["DFT, in supercells of 120 to 224 sites, with the screened hybrid HSE06, r²SCAN with 1/ε∞ of exact exchange (DD-r²SCAN), the middle-range hybrid HISS and plain r²SCAN. Each has its own band edges and its own curves, along the line between the two charges' minima. A small v is a vacancy. These missed their lab check: 20 in HSE06, mostly in GaN, were too large by 0.17 eV on average (53% of their mean), as an offset and not a factor, though changes within a host were good to 28%."], "members": [{"member": "Mo_Al", "HSE06": 0.78, "DD-r²SCAN": 0.82, "HISS": 0.87, "r²SCAN": 0.71}, {"member": "W_Al", "HSE06": 0.81, "DD-r²SCAN": 0.85, "HISS": 0.9, "r²SCAN": 0.76}, {"member": "Re_Al", "HSE06": 0.75, "DD-r²SCAN": 0.79, "HISS": 0.84, "r²SCAN": 0.68}, {"member": "Os_Al", "HSE06": 0.69, "DD-r²SCAN": 0.73, "HISS": 0.77, "r²SCAN": 0.63}], "agreement": {"margin": 0.03, "all methods": {"on_each_member's_sign": {"agree": 4, "disagree": 0}, "on_each_pair's_order": {"agree": 4, "disagree": 0, "too_close_to_tell": 2}}, "DD-r²SCAN against HSE06": {"on_each_member's_sign": {"agree": 4, "disagree": 0}, "on_each_pair's_order": {"agree": 4, "disagree": 0, "too_close_to_tell": 2}, "mean_difference": 0.04, "mean_absolute_difference_as_percent_of_the_mean_size": 5.3, "mean_absolute_difference_in_changes_between_members_as_percent_of_their_mean_size": 0.0}, "HISS against HSE06": {"on_each_member's_sign": {"agree": 4, "disagree": 0}, "on_each_pair's_order": {"agree": 4, "disagree": 0, "too_close_to_tell": 2}, "mean_difference": 0.0875, "mean_absolute_difference_as_percent_of_the_mean_size": 11.6, "mean_absolute_difference_in_changes_between_members_as_percent_of_their_mean_size": 7.7}, "r²SCAN against HSE06": {"on_each_member's_sign": {"agree": 4, "disagree": 0}, "on_each_pair's_order": {"agree": 4, "disagree": 0, "too_close_to_tell": 2}, "mean_difference": -0.0625, "mean_absolute_difference_as_percent_of_the_mean_size": 8.3, "mean_absolute_difference_in_changes_between_members_as_percent_of_their_mean_size": 17.9}}}, {"quantity": "the classical barrier to capturing a hole, in eV, where the level is in the gap and the curves give one under 2.5", "methods_and_checks": ["DFT, in supercells of 120 to 224 sites, with the screened hybrid HSE06, r²SCAN with 1/ε∞ of exact exchange (DD-r²SCAN), the middle-range hybrid HISS and plain r²SCAN. Each has its own band edges and its own curves, along the line between the two charges' minima. A small v is a vacancy. These missed their lab check: half of 16 in HSE06 were 0.12 to 2.3 eV where the measured activation energy is under 0.09, so a high one doesn't show that the real capture is slow."], "members": [{"member": "Mo_Al", "HSE06": 0.02, "DD-r²SCAN": 0.09, "HISS": 0.03, "r²SCAN": 0.0}, {"member": "W_Al", "r²SCAN": 0.06}, {"member": "Re_Al", "note": "DD-r²SCAN's rests on an extended curve.", "HSE06": 0.01, "DD-r²SCAN": 0.0, "HISS": 0.0}, {"member": "Os_Al", "HSE06": 0.01, "DD-r²SCAN": 0.02, "HISS": 0.0, "r²SCAN": 0.09}]}]}